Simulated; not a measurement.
{"formula": "CaMgSi2O6", "space_group": "C2/c", "property": "point defect", "of": {"defect": "Si vacancy"}, "method": {"name": "r²SCAN supercell at one k-point, searched from several starting structures in PBEsol, corrected for its size, and set against HSE06's band edges", "program": "VASP 6.6.1, with our DFT code for the band edges and the permittivity, and pydefect 0.10.1 for the correction", "known_error": "This sort of defect wasn't checked systematically, but donors' levels deeper than 0.1 eV were 0.4 eV from measured ones on average, and anion vacancies' 0.6 eV; formation energies were 0.5 eV off for Schottky and Frenkel pairs, nearly all in halides, and a like calculation of neutral oxygen vacancies was 0.8 eV off."}, "notes": ["Charges from +2 to −4 were calculated, in a supercell of 80 atoms whose images lie 9.8 Å apart. There, at one mean-value k-point, away from Γ, VASP relaxed 60 defect structures with PBEsol, and then, with r²SCAN, the best at each charge that the defect held. A relaxation stops, often at its first step in the second functional, once it is predicted to gain under 4 meV more in the first or 8 meV in the second, and that gain is counted. One that runs out of steps may have up to 50 meV left. The size correction (after Kumagai and Oba) uses a static permittivity of 7.3 to 9.5 by axis.", "The remaining notes are on the crystal's structure and ground state.", "The gap in r²SCAN is typically 20 to 30% too narrow, by our tests."], "caution": "Some of these results are doubtful; see the notes after them.", "structure": {"cell": {"a": 9.759, "b": 8.907, "c": 5.26, "beta": 105.98}, "sites": [["Ca", "4e", 0, 0.1993, 0.25], ["Mg", "4e", 0, 0.5913, 0.25], ["Si", "8f", 0.2136, 0.0935, 0.7691], ["O", "8f", 0.1157, 0.4123, 0.1425], ["O", "8f", 0.1382, 0.2505, 0.6798], ["O", "8f", 0.1494, 0.0174, 0.0028]], "relaxed_in": "r²SCAN", "starting_structure": "a measured one from the Crystallography Open Database"}, "values": {"host_band_gap_eV": 7.01, "stable_charges": [2, 1, 0, -1, -2, -3, -4], "transition_levels": [{"charges": "+2/+1", "above_valence_band_eV": 0.76, "below_conduction_band_eV": 6.25}, {"charges": "+1/0", "above_valence_band_eV": 1.88, "below_conduction_band_eV": 5.13}, {"charges": "0/-1", "above_valence_band_eV": 2.44, "below_conduction_band_eV": 4.57}, {"charges": "-1/-2", "above_valence_band_eV": 3.93, "below_conduction_band_eV": 3.08}, {"charges": "-2/-3", "above_valence_band_eV": 3.98, "below_conduction_band_eV": 3.03}, {"charges": "-3/-4", "above_valence_band_eV": 4.59, "below_conduction_band_eV": 2.42}], "formation_energy_with_fermi_level_at_valence_band_top_eV": {"+2": 2.57, "+1": 3.33, "0": 5.21, "-1": 7.65, "-2": 11.58, "-3": 15.56, "-4": 20.15}, "formation_energy_with_fermi_level_in_mid_gap_eV": 4.15, "growth_for_these_energies": {"favours_the_defect": "most", "chemical_potentials_from_elements_at_0_K_eV": {"Si": -7.22}, "in_equilibrium_with": ["O₂ gas at 1000 K and 1 bar", "solid CaMgSiO₄ from the Materials Project"]}, "opposite_growth": {"chemical_potentials_from_elements_at_0_K_eV": {"Si": 0.0}, "in_equilibrium_with": ["elemental Si"], "adds_to_formation_energy_eV": 7.22}, "unpaired_electrons": {"+2": 0, "+1": 1, "0": 2, "-1": 1, "-2": 0, "-3": 1, "-4": 0}, "capture_of_a_carrier": {"charge_before": -2, "captures": "hole", "zero_phonon_line_eV": 3.93, "relaxation_energy_eV": 1.53, "mean_phonon_energy_meV": 63, "huang_rhys_factor": 24.3, "classical_barrier_to_nonradiative_capture_eV": 0.94, "emission_peak_if_radiative_eV": 2.4, "emission_width_at_300_K_eV": 0.8}}, "ground_state": {"method": "r²SCAN", "program": "our DFT code", "energy_above_hull_meV_per_atom": 0, "magnetic_order": "none"}, "notes_on_the_results": {"notes": ["Aligned by the mean electrostatic potential, HSE06's valence-band top lies 0.84 eV below r²SCAN's, and its conduction-band bottom 0.22 eV above r²SCAN's, whose gap is 5.95 eV with the supercell's settings. Unless it is said below, a deep level stays put while those edges move, so its depth changes by that edge's shift.", "At a charge of −4, one O atom nearby moves 1.2 Å away from the site, and then has 1 Si at 1.87 Å, 1 Mg at 2.10 Å and 2 Ca at 2.35 to 2.50 Å. At a charge of −3, with one unpaired electron and 84% of the atoms' spin on one O, one O atom nearby moves 1.2 Å away from the site, and then has 1 Si at 1.91 Å, 1 Mg at 2.12 Å and 2 Ca at 2.40 to 2.49 Å. At a charge of −2, one O atom nearby moves 1.2 Å, and then has 1 O at 1.51 Å. At a charge of −1, with one unpaired electron and 93% of the atoms' spin on two O, one O atom nearby moves 1.4 Å, and then has 1 O at 1.35 Å. At a charge of 0, with two unpaired electrons and 83% of the atoms' spin on two O, one O atom nearby moves 1.5 Å, into the empty site, and then has 1 O at 1.25 Å.", "At a charge of −2 the defect can capture a hole from the valence-band top, which frees 3.93 eV. The atoms then move, by 3.0 amu^½ Å in mass-weighted distance, and give 1.53 eV to phonons, so the emission peaks at 2.40 eV. Of that relaxation, 0.44 eV is the correction for the cell's size, mostly for the ions' polarisation beyond it. The motion and its forces are only those within the cell. By the forces that set off that motion, the phonons' mean energy is 63 meV, and so the Huang–Rhys factor is 24. That makes the band 0.73 eV wide at half its height in the cold, and 0.80 eV at 300 K. The two states' parabolas cross 0.94 eV up, which is the classical barrier to capture without light. Any error in HSE06's gap passes into these energies. Stiff modes rule the phonons' mean energy, so the Huang–Rhys factor is a lower bound. The hole is taken from its band's edge, though by this method it first traps itself in this crystal, by 0.91 eV, which would lower the zero-phonon line by as much. In our tests in GaN, this method's emission peaks were 0.15 to 0.9 eV too low.", "At a charge of 0 at least one starting structure didn't settle, or rearranged the whole cell, and is left out. At a charge of −2 or above, the vacancy's holes can bond the anions around it in many ways. So further starting structures brought those anions together, or moved one towards the empty site. The most promising new structures, if any, were also relaxed in r²SCAN, and count where it finds them clearly lower. A still lower one isn't ruled out.", "O₂ is taken as no richer than at 1000 K and 1 bar, and all else is at 0 K. With the Fermi level less than 1.97 eV below the conduction-band bottom its energy is below zero, so it would form until it had pushed the Fermi level back.", "The size correction reaches 4.5 eV, so the energy at a charge of −3 and −4 is less sure. The level (+2/+1) lies inside r²SCAN's own valence band, and would leave the gap if it moved with that edge to HSE06's. By this method, the last hole at a charge of +2 is bound hardly more deeply, if at all, than one that traps itself in the perfect crystal, which gains 0.91 eV with its self-interaction avoided. So it may belong or pass to the host, and that charge may not be stable. The charge −2 is stable by only 0.03 eV, which is within this method's error, so it may not be stable at all. Its structure at a charge of +2 and +1 isn't described here, and may differ by bonds that are broken or made. Each charge's spin was chosen at a k-point that splits degenerate levels, and in PBEsol unless another came close there, so a higher one may be the true one. Only the nearest neighbours are listed, so longer bonds may be left out. HSE06 often makes so wide a gap too narrow, by a few tenths of an eV or, in the widest, by over 2 eV, so levels may lie further from one edge or both than is given, and one just inside the true gap may be missed. The edges' error also passes into the formation energies of charged states, and of those with a shallow or localised carrier.", "The remaining notes are on the crystal's structure and ground state.", "Learned potentials relaxed some other structures of this formula and put them higher, and DFT didn't calculate them, so one may still be lower."]}, "run_times": {"this_property": ["Our DFT code, r²SCAN single point (20 atoms, 45 k-points): 6 s on 4 vCPUs (AMD EPYC).", "Our DFT code, HSE06 single point (20 atoms, 30 k-points): 35 s on 16 vCPUs (AMD EPYC).", "Our DFT code, r²SCAN single point with band energies (20 atoms, 90 k-points, bands at 4 k-points): 21 s on 4 vCPUs (AMD EPYC).", "Our DFT code, r²SCAN DFPT Γ-point phonons, permittivity and Born charges with their ground state (20 atoms, 45 k-points, further k-points of its own for the field's response): 82 s on 16 vCPUs (Intel Xeon).", "pydefect, finite-size charge corrections, 53 runs: 2 to 4 s each on 4 vCPUs, summing to 2.3 min.", "Its runs, timed or not, include those on the perfect crystal, and any on an element, but not those behind its hull of competing phases."]}}